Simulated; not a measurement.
{"formula": "CsBiCd2Br8", "space_group": "C2/m", "property": "relaxed structure and formation energy", "method": {"name": "r²SCAN+rVV10", "program": "dft"}, "notes": ["The values with spin–orbit coupling rest on a further run, with no atom moved. All the others leave it out. In our tests on four compounds of Pb, formation energies lay 0.12 eV per atom below measured enthalpies on average without the coupling, and 0.03 below with it.", "The hull is built from a list of measured and predicted phases of these elements, in the same method. Most of those were relaxed by a learned potential and then loosely by DFT, which in a few left the potential's cell as it was.", "Without spin–orbit coupling, which lowers free atoms of Tl, Pb, Bi and Po, the cohesive energy is too high.", "A label such as Br1 counts that element's sites, in the structure's order.", "Our list of phases has no other structure of this formula, so none was compared.", "Without spin–orbit coupling, the gap in r²SCAN+rVV10 of a compound of Pb, Bi or Po can be far wider than the real one, as it is in PbTe and Bi₂Te₃.", "With spin–orbit coupling a gap in r²SCAN+rVV10 is usually too narrow, so it needn't be nearer the real one than the gap without."], "structure": {"cell": {"a": 11.188, "b": 7.775, "c": 10.122, "beta": 102.12}, "sites": [["Cs", "2a", 0, 0, 0], ["Bi", "2c", 0, 0, 0.5], ["Cd", "4i", 0.3876, 0, 0.7216], ["Br", "4i", 0.2504, 0, 0.4779], ["Br", "4i", 0.3226, 0, 0.945], ["Br", "8j", 0.0512, 0.2499, 0.7131]], "relaxed_in": "r²SCAN+rVV10", "before_relaxation": {"source": "a calculated one from the Alexandria database", "space_group": "P-1", "cell": {"a": 7.037, "b": 7.089, "c": 10.684, "alpha": 84.61, "beta": 83.64, "gamma": 69.19}, "sites": [["Cs", "1a", 0, 0, 0], ["Bi", "1b", 0, 0, 0.5], ["Cd", "2i", 0.376, 0.3714, 0.291], ["Br", "2i", 0.2128, 0.726, 0.6993], ["Br", "2i", 0.2479, 0.2463, 0.5134], ["Br", "2i", 0.2744, 0.7797, 0.297], ["Br", "2i", 0.3296, 0.2972, 0.0704]]}}, "values": {"formation_energy_eV_per_atom": -1.087, "energy_above_hull_meV_per_atom": 82, "cohesive_energy_eV_per_atom": 2.57, "band_gap_eV": 2.96, "gap_is_direct": false, "least_direct_gap_eV": 3.03, "density_g_per_cm3": 4.65, "volume_Å3_per_atom": 35.87, "magnetic_order": "none", "formation_energy_with_spin_orbit_eV_per_atom": -1.054, "band_gap_with_spin_orbit_eV": 2.31, "least_direct_gap_with_spin_orbit_eV": 2.31, "dimensions_of_bonding": 3, "is_polar": false, "nearest_neighbours_Å": {"Cd–Br": 2.52, "Bi–Br": 2.86, "Cs–Br": 3.64}, "neighbours": {"Cs": "10 Br (4 at 3.64, 2 at 3.77 and 4 at 4.35 Å) [2 more Br at 5.06 Å]", "Bi": "6 Br (2 at 2.86 and 4 at 2.87 Å) [BiBr₆ octahedron, angles 85 to 95°]", "Cd": "4 Br (1 at 2.52, 1 at 2.62 and 2 at 2.68 Å) [CdBr₄ tetrahedron, angles 93 to 129°]", "Br1": "1 Cd at 2.62 Å and 1 Bi at 2.86 Å (Cd–Br–Bi 108°)", "Br2": "1 Cd at 2.52 Å and 3 Cs (1 at 3.77 and 2 at 4.35 Å)", "Br3": "1 Cd at 2.68 Å, 1 Bi at 2.87 Å (Cd–Br–Bi 119°) and 1 Cs at 3.64 Å"}, "lowest_mixture_of_other_formulas": [{"formula": "CdBr2", "space_group": "P6_3mc", "share_of_atoms": 0.5, "formation_energy_eV_per_atom": -1.048, "structure_is_from": "the Materials Project"}, {"formula": "Cs3Bi2Br9", "space_group": "P6_3/mmc", "share_of_atoms": 0.389, "formation_energy_eV_per_atom": -1.427, "structure_is_by_analogy": true}, {"formula": "BiBr3", "space_group": "R-3", "share_of_atoms": 0.111, "formation_energy_eV_per_atom": -0.814, "structure_is_by_analogy": true}], "energy_above_that_mixture_meV_per_atom": 82}, "notes_on_the_results": {"notes": ["DFT reaches this structure both by itself and after a learned potential has taken the relaxation's first steps. No distortion of lower symmetry was looked for, except any that an order of spins or orbitals brings, so the crystal may be unstable against one.", "The crystal's relaxation began in space group P-1 with 12 atoms in the primitive cell, and ended within 0.03 Å of the higher symmetry of space group C2/m.", "Through its 6 Br, Bi shares corners with 6 Cd. Through its 4 Br, Cd shares corners with 3 Bi. That count leaves out Cs.", "The formation energy is relative to bcc Cs, rhombohedral Bi, hcp Cd and solid Br₂.", "The Cs₃Bi₂Br₉ in the mixture lies 4 meV per atom below a measured form, which is in space group P-3m1 (COD 2106376).", "No moments survive from a start with parallel spins.", "The band gap is indirect, from the zone-boundary point k = (0, 0, 0.5) to the zone-boundary point k = (1, 0, −0.5). The least direct gap lies at the zone-boundary point k = (0, 0, 0.5). Here k is in the reciprocal axes of the conventional cell."], "on_the_method": {"known_error": "On compounds with a large volume per atom in our tests, it missed measured formation enthalpies by 0.06 eV per atom and volumes by 1.7% on average. Its competing phases and elements may have used any of our builds. Put on one zero, their energies agreed within 0.13 meV per atom in nine of ten, but about one magnetic run in fifty ended in another state."}}, "run_times": {"relaxation_and_ground_state": ["The learned potential PET-MAD, first guess at the structure, which DFT may not use (12 atoms): 18 s on 4 vCPUs (AMD EPYC).", "r²SCAN+rVV10 single point, 2 runs (12 atoms, 24 k-points, spin-polarised): 10 to 16 s each on 16 vCPUs (Intel Xeon).", "r²SCAN+rVV10 single point (12 atoms, 18 k-points): 16 s on 4 vCPUs (Intel Xeon).", "r²SCAN+rVV10 relaxation, 4 runs (12 atoms): from 9 s (18 k-points, 2 steps) to 24 s (24 k-points, 10 steps) on 16 vCPUs (Intel Xeon), summing to 72 s.", "r²SCAN+rVV10 single point with band energies, 2 runs (12 atoms, 24 k-points): 12 s (bands at 29 k-points) and 18 s (bands at 108 k-points) on 16 vCPUs (Intel Xeon).", "r²SCAN+rVV10+SOC single point with band energies, 2 runs (12 atoms, 18 k-points): 16 s (with a search for the band edges over many further k-points) and 18 s (bands at 11 k-points) on 16 vCPUs (Intel Xeon).", "Together these used 45 vCPU-minutes."]}}